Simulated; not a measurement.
{"formula": "La4Co3MnO12", "space_group": "P-1", "property": "refractive index and optical absorption", "method": {"name": "r²SCAN+U by independent particles, moved to HSE06's gap, without excitons, local fields, phonons or spin–orbit coupling", "program": "dft", "known_error": "We have no test on magnets, and in our tests on 54 other crystals with direct gaps over 1.2 eV, it missed the refractive index measured below the gap by 3% on average."}, "notes": ["Those differ slightly, which adds to the error of any difference between the runs, and can by itself fail a check.", "In a magnet one shift for all transitions is crude, and those within an ion's own shell, which colour many such crystals, are missing. r²SCAN+U misplaces the f levels of La, so the transitions from or to them are unreliable.", "HSE06 can hold up moments and open a false gap in a compound that is really a metal, as many with one d electron or a mixed valence are.", "The onsets share the error of HSE06's gap. In our tests on 44 magnetic insulators of 3d metals, HSE06 missed the measured gap, mostly an edge of absorption, by 0.7 eV on average, and was usually too wide.", "Coordinates of k are in the reciprocal axes of the conventional cell.", "The remaining notes are on the crystal's structure and ground state.", "In our tests on oxides, the gap in r²SCAN with a U missed measured ones by 0.5 eV on average, and was about as often too wide as too narrow.", "r²SCAN+U can choose the wrong magnetic order, or give one to a crystal that really has none."], "caution": "Some of these results are doubtful; see the notes after them.", "structure": {"cell": {"a": 5.512, "b": 5.493, "c": 7.739, "alpha": 89.95, "beta": 89.69, "gamma": 89.82}, "sites": [["La", "2i", 0.0053, 0.5258, 0.7526], ["La", "2i", 0.4949, 0.0248, 0.7513], ["Co", "1a", 0, 0, 0], ["Co", "1b", 0, 0, 0.5], ["Co", "1e", 0.5, 0.5, 0], ["Mn", "1h", 0.5, 0.5, 0.5], ["O", "2i", 0.0665, 0.006, 0.243], ["O", "2i", 0.2211, 0.2664, 0.9644], ["O", "2i", 0.2322, 0.2861, 0.5357], ["O", "2i", 0.2644, 0.7778, 0.9646], ["O", "2i", 0.2884, 0.7705, 0.5374], ["O", "2i", 0.4322, 0.5093, 0.2581]], "relaxed_in": "r²SCAN+U (U = 2.3 eV on Co and 1.7 eV on Mn)", "starting_structure": "a guess, made by putting other elements into another crystal's structure, and relaxing or resizing it with learned potentials"}, "values": {"refractive_index_at_long_wavelengths": 2.98, "electronic_permittivity": 8.91, "refractive_index_at_589_nm": 2.2, "refractive_index_at_589_nm_by_polarisation": {"at 30° from b": 2.09, "at 33° from c": 2.25, "at 35° from a": 2.27}, "birefringence_at_long_wavelengths": 0.036, "birefringence_at_589_nm": 0.183, "abbe_number": null, "onset_of_direct_absorption_at_1_per_μm_eV": 1.35, "onset_above_band_gap_eV": 0.21, "onset_of_direct_absorption_at_10_per_μm_eV": 1.41, "direct_absorption_at_589_nm_per_μm": 24, "efficiency_of_an_ideal_solar_cell_0.5_μm_thick_by_direct_absorption_percent": 26.9}, "ground_state": {"method": "r²SCAN+U", "program": "dft", "energy_above_hull_meV_per_atom": 3, "magnetic_order": "ferromagnetic"}, "notes_on_the_results": {"notes": ["Every transition is moved up by 0.64 eV, which makes the least direct gap 1.33 eV, as in HSE06. The band gap in HSE06 is 1.14 eV, and without phonons nothing is absorbed between the two.", "The transition across r²SCAN+U's least direct gap, at the zone-boundary point k = (0, 0.5, 0.5), is weak: its Kane energy 2|p|²/m is 0.39 eV, as a mean over polarisations. The first transition at that point whose mean Kane energy is 1 eV or more lies 0.08 eV higher. But absorption is strong just above that gap, so the transition across the least direct gap doesn't describe the edge.", "The polarisations' onsets lie close together: their spread, from where one reaches 1 per μm to where all do, is 0.03 eV.", "Up to 8 eV, the mean ε₂, smoothed, has peaks of 14 at 1.6 eV, 4.6 at 3.0 eV and 3.5 at 5.6 eV.", "Light of 589 nm lies above the direct gap, so the index there is the real part of a complex one, which we haven't tested and which can change fast with the wavelength. The mean index rises by 0.0992 from 656 to 486 nm, for an Abbe number of 12.1, which doesn't count, since the crystal absorbs at or near those wavelengths.", "Sunlight (AM1.5G) offers 43.0 mA/cm² above the band gap of 1.14 eV, of which a film 500 nm thick on a mirror, with no reflection at its front, absorbs 34.8 by direct transitions. With only the radiative loss of a perfect absorber with that gap, a film's efficiency would be 26.9%.", "In HSE06's run a moment on Co fell from 1.60 to 0.13 μB. In many like cases that we examined, a state that kept its moment lay lower in HSE06, so this gap may be a higher state's, and far off."]}, "run_times": {"this_property": ["HSE06 single point with band energies (20 atoms, 32 k-points, bands at 3 k-points, spin-polarised): 3.0 min on 16 vCPUs (AMD EPYC).", "PBEsol+U single point, 5 runs (20 atoms, 12 k-points, spin-polarised): 14 to 36 s each on 4 vCPUs (AMD EPYC), summing to 1.8 min.", "PBEsol+U search for the lowest filling of the orbitals (20 atoms, 12 k-points, spin-polarised, light settings): 2.5 min on 4 vCPUs (AMD EPYC).", "PBEsol+U single point (20 atoms, 12 k-points, spin-polarised): 27 s on 4 vCPUs (AMD EPYC).", "HSE06 single point with band energies (20 atoms, 32 k-points, bands at 3 k-points, spin-polarised): 11 min on 16 vCPUs (AMD EPYC).", "r²SCAN+U single point with independent-particle optics, 2 runs (20 atoms, 192 k-points, spin-polarised): 3.0 min (1 k-point for the optics, 94 empty bands) and 53 min (122 empty bands) on 16 vCPUs (AMD EPYC).", "Together these used 19 vCPU-hours."]}}